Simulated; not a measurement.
{"reaction": "GeMe3(OtBu) → GeMe3 + OtBu", "what": "Loss of OtBu from (tert-butoxy)trimethylgermane as a radical, in the gas", "ligands": {"Me": "methyl", "OtBu": "tert-butoxo"}, "about": "Each species is calculated as one uncharged molecule in vacuum, in its lowest form found, whatever its form in a real solid, liquid or vapour. Molecules are chosen to fill series, and some have never been made.", "series": ["Loss of OtBu from MMe3(OtBu) as a radical, in the gas", "Loss of X from GeMe3X as a radical, in the gas", "Loss of OtBu from Ge(OtBu)Z3 as a radical, in the gas"], "method": {"program": "The DFT code, in Gaussian basis sets, with all electrons and scalar relativity (X2C).", "structures": "Shapes, conformers and spins were searched with the learned potential OrbMol-v2. The lowest few of each spin were then relaxed in PBE0-D3(BJ), which also gave the harmonic vibrations. That used x2c-TZVPPall on C and H, and the energies' basis on other atoms.", "energies": "Single points on those structures, each with a search for lower electronic states, in x2c-TZVPPall (quadruple zeta from K on) with added diffuse functions, and with no counterpoise correction. Open shells are unrestricted, and so is a singlet where that lowers it. Each species has the spin that is lowest in ωB97M-V, which is the main method. ωB97M(2) is a double hybrid.", "CCSD(T)": "On restricted Hartree–Fock orbitals, in x2c-TZVPPall, plus MP2's change on going to x2c-QZVPPall with added diffuse functions. Hf to Hg instead have cc-pwCVTZ-PP and cc-pwCVQZ-PP, with core potentials. The valence is correlated, with any shells just under it, and the rest is frozen. It isn't extrapolated to a complete basis.", "thermal_terms": "An ideal gas at 1 bar, of rigid rotors with PBE0-D3(BJ)'s unscaled harmonic vibrations. The entropy of modes under about 100 cm⁻¹ is damped by Grimme's formula. Only one conformer counts, so entropies and free energies of floppy molecules are rough. All the methods share these terms, and the spin–orbit shift.", "charges_and_bond_orders": "Intrinsic charges and spin populations come from the DFT code's own form of intrinsic atomic orbitals, and bond orders are Wiberg–Mayer indices in similar orbitals.", "spin_orbit_coupling": "Only degenerate radicals' first-order lowering is counted, from their PBE0 orbitals, or for a free atom from the DFT code's built-in PBE atom."}, "check_against_measurements": "This reaction counts as unchecked, as the check had too few cases like it. On 36 measured main-group bond enthalpies (nearly all to H, halogens or alkyls, and none of them to Ga or In), ωB97M-V is off by a mean of 10 kJ/mol (3.1%), and passes the marks that were set beforehand.", "check_of_the_search": "Of 139 random reactions that were searched again, with 2.5 times the effort and other random starts, 0 of 263 species and 2 of 32 saddles came out over 4 kJ/mol lower. The largest fall in a barrier was 41 kJ/mol (13%). The reaction enthalpies moved by a mean of 0.1 kJ/mol (0.04%). That leaves out 1 whose repeat hadn't ended.", "products_less_reactants": {"enthalpy_at_298_K_kJ_per_mol": {"ωB97M-V": 389.3, "PBE0-D3(BJ)": 371.3, "r²SCAN-D4": 365.6, "ωB97M(2)": 399.5, "CCSD(T)": 402.1}, "agreement": "The 5 values agree on its sign. They span 36 kJ/mol, or 9% of ωB97M-V's.", "its_parts_kJ_per_mol": {"ωB97M-V electronic energy": 401.0, "spin–orbit shift": -0.8, "PBE0-D3(BJ) zero-point energy": -13.2, "heating to 298 K": 2.3}, "PBE0-D3(BJ)_entropy_at_298_K_J_per_mol_K": 186, "ωB97M-V_Gibbs_energy_at_1_bar_kJ_per_mol": {"298 K": 334, "500 K": 295, "700 K": 256}, "D3(BJ)_dispersion's_part_of_PBE0's_value_kJ_per_mol": 17.6}, "the_broken_bond_in_PBE0-D3(BJ)": {"ligand": "OtBu", "distances_Å": {"Ge–O": 1.789}, "bond_order": 0.77, "relaxed_force_constant_N_per_m": 344, "ligand's_intrinsic_charge_e": -0.44, "ligand's_Bader_charge_e": -0.66, "electronic_energy_to_part_the_unrelaxed_fragments_kJ_per_mol": 389, "their_relaxation_afterwards_kJ_per_mol": {"the rest": -2, "the ligand": -5}}, "ceilings_on_the_rate": {"method": "A rough ceiling, as no path was searched: the equilibrium constant, times the rate at which the two products would rejoin if every collision of hard spheres 5 Å across did so, and at most kT/h. A barrier to rejoining, a change of spin or the need to line up makes the real rate lower, perhaps by powers of ten. It's the forward rate alone, in the high-pressure limit, so a small molecule at a reactor's pressure can be far slower, and a surface far faster. The rates aren't checked against measurements, and an error of 10 kJ/mol changes one 8-fold at 300 °C. The methods share their entropies, whose error can be tenfold too, and isn't in the spread.", "200 °C": {"log10_of_the_rate_per_s": {"ωB97M-V": -23.3, "PBE0-D3(BJ)": -21.4, "r²SCAN-D4": -20.7, "ωB97M(2)": -24.5, "CCSD(T)": -24.8}, "spread_across_methods_in_powers_of_ten": 4.0, "in_ωB97M-V": {"set_by": "the products' parting", "ΔH_kJ_per_mol": 388, "log10_of_the_prefactor_of_exp(−ΔH/RT)_per_s": 19.5}}, "300 °C": {"log10_of_the_rate_per_s": {"ωB97M-V": -15.9, "PBE0-D3(BJ)": -14.2, "r²SCAN-D4": -13.7, "ωB97M(2)": -16.8, "CCSD(T)": -17.0}, "spread_across_methods_in_powers_of_ten": 3.3, "in_ωB97M-V": {"set_by": "the products' parting", "ΔH_kJ_per_mol": 387, "log10_of_the_prefactor_of_exp(−ΔH/RT)_per_s": 19.4}}, "400 °C": {"log10_of_the_rate_per_s": {"ωB97M-V": -10.6, "PBE0-D3(BJ)": -9.2, "r²SCAN-D4": -8.7, "ωB97M(2)": -11.4, "CCSD(T)": -11.6}, "spread_across_methods_in_powers_of_ten": 2.8, "in_ωB97M-V": {"set_by": "the products' parting", "ΔH_kJ_per_mol": 386, "log10_of_the_prefactor_of_exp(−ΔH/RT)_per_s": 19.3}}}, "species": [{"species": "GeMe3(OtBu)", "name": "(tert-butoxy)trimethylgermane", "formula": "C7H18GeO", "spin": "singlet", "starts_relaxed": {"by the learned potential": 32, "by DFT, until clearly higher": 2}, "in_PBE0-D3(BJ)": {"bonds_to_the_centre": [{"ligand": "Me", "count": 2, "distances_Å": {"Ge–C": 1.948}, "bond_order": 0.88, "relaxed_force_constant_N_per_m": 256, "ligand's_intrinsic_charge_e": -0.26}, {"ligand": "Me", "count": 1, "distances_Å": {"Ge–C": 1.937}, "bond_order": 0.91, "relaxed_force_constant_N_per_m": 270, "ligand's_intrinsic_charge_e": -0.24}, {"ligand": "OtBu", "count": 1, "distances_Å": {"Ge–O": 1.789}, "bond_order": 0.77, "relaxed_force_constant_N_per_m": 344, "ligand's_intrinsic_charge_e": -0.44}], "angles_degrees": {"C–Ge–C": [111], "C–Ge–O": [101, 110, 112]}, "centre's_charge_e": {"intrinsic": 1.2, "Bader": 1.83}, "dipole_moment_D": 1.26, "highest_filled_level_eV": -7.15, "orbital_gap_eV": 6.85, "zero_point_energy_kJ_per_mol": 619.5, "entropy_at_298_K_J_per_mol_K": 490, "strongest_harmonic_infrared_bands_[cm⁻¹,km/mol]": [[623, 62], [838, 166], [1010, 144], [1231, 142], [3134, 91]], "atoms_Å": "Ge 0.000 0.000 0.000; C 1.118 0.475 -1.522; H 1.577 -0.425 -1.934; H 1.909 1.152 -1.198; H 0.539 0.961 -2.307; C 0.997 -1.047 1.289; H 0.365 -1.290 2.143; H 1.354 -1.974 0.839; H 1.855 -0.475 1.643; C -1.605 -0.941 -0.582; H -2.241 -1.175 0.271; H -1.311 -1.876 -1.063; H -2.178 -0.354 -1.300; C -1.275 2.870 -0.822; C -1.313 2.490 0.653; C -0.894 3.683 1.501; C -2.716 2.043 1.047; O -0.381 1.464 0.954; H -1.590 2.036 -1.454; H -1.950 3.705 -1.020; H -0.267 3.167 -1.114; H -0.893 3.406 2.556; H -1.575 4.524 1.360; H 0.115 3.999 1.230; H -2.728 1.741 2.096; H -3.042 1.196 0.442; H -3.437 2.853 0.911"}}, {"species": "GeMe3", "name": "trimethylgermanium", "formula": "C3H9Ge", "spin": "doublet", "⟨S²⟩_in_ωB97M-V": 0.751, "starts_relaxed": {"by the learned potential": 16, "by DFT, until clearly higher": 1}, "in_PBE0-D3(BJ)": {"bonds_to_the_centre": [{"ligand": "Me", "count": 3, "distances_Å": {"Ge–C": 1.962}, "bond_order": 0.94, "relaxed_force_constant_N_per_m": 238, "ligand's_intrinsic_charge_e": -0.24}], "angles_degrees": {"C–Ge–C": [110]}, "centre's_charge_e": {"intrinsic": 0.71, "Bader": 1.12}, "centre's_intrinsic_spin_population": 0.85, "dipole_moment_D": 0.63, "highest_filled_level_eV": -5.24, "orbital_gap_eV": 3.33, "zero_point_energy_kJ_per_mol": 285.1, "entropy_at_298_K_J_per_mol_K": 354, "strongest_harmonic_infrared_bands_[cm⁻¹,km/mol]": [[592, 64], [840, 120], [3043, 33], [3132, 24], [3158, 20]], "atoms_Å": "Ge 0.000 0.000 0.000; C 1.305 0.403 -1.408; H 0.815 0.469 -2.379; H 1.784 1.363 -1.193; H 2.074 -0.368 -1.454; C -1.364 1.409 0.058; H -0.885 2.368 0.274; H -2.096 1.201 0.838; H -1.881 1.484 -0.898; C 0.912 -0.106 1.733; H 1.391 0.853 1.950; H 1.676 -0.882 1.718; H 0.201 -0.328 2.529"}}, {"species": "OtBu", "name": "tert-butoxyl radical", "formula": "C4H9O", "smiles": "CC(C)(C)[O]", "spin": "doublet", "⟨S²⟩_in_ωB97M-V": 0.754}], "run_times": ["search over shapes, conformers and spins, with the learned potential OrbMol-v2, 3 runs (13 to 27 atoms): 17 to 144 s each on 4 vCPUs (AMD EPYC, Intel Xeon).", "PBE0-D3(BJ) relaxations and vibrations, in the DFT code (27 atoms): 97 s on 16 vCPUs (AMD EPYC).", "single points in four functionals, with PBE0's charges and bond orders, in the DFT code (27 atoms): 60 s on 16 vCPUs (AMD EPYC).", "PBE0-D3(BJ) relaxations and vibrations, in the DFT code, 2 runs (13 to 14 atoms): 50 to 67 s each on 4 vCPUs (AMD EPYC).", "single points in four functionals, with PBE0's charges and bond orders, in the DFT code, 2 runs (13 to 14 atoms): 63 to 85 s each on 4 vCPUs (AMD EPYC).", "CCSD(T) in a triple-zeta basis, and MP2 in a quadruple-zeta one, in the DFT code (27 atoms): 28 s on one H200.", "CCSD(T) in a triple-zeta basis, and MP2 in a quadruple-zeta one, in the DFT code, 2 runs (13 to 14 atoms): 96 to 158 s each on 16 vCPUs (AMD EPYC).", "PBE0-D3(BJ) single points of the two unrelaxed fragments, in the DFT code (14 atoms): 11 s on 8 vCPUs (AMD EPYC)."]}